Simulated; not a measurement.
{"formula": "YInTeO6", "space_group": "P-31c", "property": "phonon spectrum", "method": {"name": "harmonic phonons by finite displacements in r²SCAN", "program": "The DFT code for the forces and phonopy 4.13 for the interpolation, with our own scripts for the force constants and sums", "known_error": "In our tests of r²SCAN on insulators without moments, the highest optical frequency at Γ, without any longitudinal shift, was typically 1.3% from the measured one (91 crystals) and the entropy at 298 K 1.2% (62), with nine in ten within about 6 and 4%, but one soft polar mode was 30% too low."}, "notes": ["The force constants are from frozen waves at 4 distinct wavevectors, on a superlattice that is at least 10 Å across.", "The LO–TO splitting is from Born charges and ε∞ found by perturbation theory with r²SCAN.", "The optical frequencies at Γ are without the shift of the longitudinal modes.", "The sums over the modes are given whether or not the crystal survives to each temperature, and leave out anharmonicity and thermal expansion.", "An instability between the calculated wavevectors could be missed, as could a weak one to a uniform strain.", "The Debye temperature is that of a Debye spectrum with the same mean frequency, and can lie far from the usual one, which rests on the sound waves.", "The dispersion's lines are in the reciprocal axes of the conventional cell, and run from Γ up to the wave that doubles the primitive cell. A point with * is interpolated, which is least sure for the lowest branches, and can make a real mode imaginary. At ζ = 0 the longitudinal modes have their shift for that direction.", "The values leave out spin–orbit coupling.", "The remaining notes are on the crystal's structure and ground state.", "The gap in r²SCAN is typically 20 to 30% too narrow, by our tests."], "structure": {"cell": {"a": 5.349, "c": 9.566}, "sites": [["Y", "2b", 0, 0, 0], ["In", "2c", "1/3", "2/3", 0.25], ["Te", "2d", "2/3", "1/3", 0.25], ["O", "12i", 0.0329, 0.3704, 0.6363]], "relaxed_in": "r²SCAN", "starting_structure": "a calculated one from the Alexandria database"}, "values": {"has_imaginary_modes": false, "highest_frequency_cm-1": 726, "optical_frequencies_at_gamma_cm-1": [99, 100, 100, 111, 138, 146, 146, 164, 178, 178, 188, 188, 221, 224, 224, 265, 265, 284, 284, 292, 323, 327, 327, 337, 337, 344, 380, 408, 408, 424, 424, 450, 497, 497, 505, 510, 510, 554, 563, 568, 568, 585, 585, 604, 638, 638, 645, 645, 709, 712, 722], "highest_longitudinal_frequency_at_gamma_cm-1": 726, "frequencies_at_zone_boundary_cm-1": {"M": [50, 89, 90, 102, 108, 124, 135, 136, 141, 153, 159, 170, 174, 198, 204, 209, 217, 229, 249, 257, 260, 268, 275, 291, 319, 334, 336, 340, 372, 382, 434, 444, 446, 451, 458, 459, 494, 496, 502, 508, 575, 585, 593, 597, 607, 607, 609, 624, 634, 636, 696, 707, 711, 712], "A": [62, 62, 62, 62, 83, 83, 116, 116, 166, 166, 166, 166, 206, 206, 206, 206, 219, 219, 274, 274, 274, 274, 303, 303, 333, 333, 333, 333, 368, 368, 415, 415, 415, 415, 503, 503, 503, 503, 511, 511, 559, 559, 577, 577, 577, 577, 642, 642, 642, 642, 710, 710, 722, 722], "L": [78, 78, 94, 94, 111, 111, 139, 139, 151, 151, 158, 158, 183, 183, 207, 207, 222, 222, 255, 255, 269, 269, 285, 285, 322, 322, 341, 341, 376, 376, 440, 440, 446, 446, 463, 463, 495, 495, 502, 502, 580, 580, 592, 592, 609, 609, 612, 612, 639, 639, 701, 701, 712, 712]}, "dispersion_cm-1": {"(ζ, 0, 0)": {"ζ = 0": [0, 0, 0, 99, 100, 100, 111, 138, 146, 147, 164, 178, 186, 188, 199, 221, 224, 224, 265, 284, 284, 291, 292, 323, 327, 337, 337, 338, 344, 380, 408, 424, 424, 435, 450, 497, 505, 510, 510, 554, 559, 563, 568, 585, 585, 592, 604, 638, 645, 645, 709, 712, 722, 726], "ζ = 1/4*": [55, 68, 77, 95, 111, 113, 117, 123, 150, 158, 164, 165, 166, 196, 201, 206, 220, 227, 263, 265, 277, 284, 287, 303, 328, 330, 340, 347, 366, 368, 427, 428, 433, 444, 452, 484, 495, 498, 504, 530, 579, 582, 582, 588, 590, 594, 606, 632, 640, 641, 709, 709, 712, 719], "ζ = 1/2": [50, 89, 90, 102, 108, 124, 135, 136, 141, 153, 159, 170, 174, 198, 204, 209, 217, 229, 249, 257, 260, 268, 275, 291, 319, 334, 336, 340, 372, 382, 434, 444, 446, 451, 458, 459, 494, 496, 502, 508, 575, 585, 593, 597, 607, 607, 609, 624, 634, 636, 696, 707, 711, 712]}, "(ζ, ζ, 0)": {"ζ = 0": [0, 0, 0, 99, 100, 100, 111, 138, 146, 147, 164, 178, 186, 188, 199, 221, 224, 224, 265, 284, 284, 291, 292, 323, 327, 337, 337, 338, 344, 380, 408, 424, 424, 435, 450, 497, 505, 510, 510, 554, 559, 563, 568, 585, 585, 592, 604, 638, 645, 645, 709, 712, 722, 726], "ζ = 1/3*": [79, 79, 106, 107, 112, 112, 127, 127, 151, 152, 152, 163, 193, 193, 204, 209, 209, 216, 256, 256, 272, 273, 273, 276, 324, 324, 336, 336, 377, 384, 441, 444, 444, 457, 457, 458, 484, 496, 502, 502, 592, 592, 592, 594, 602, 602, 608, 608, 642, 642, 694, 702, 712, 712], "ζ = 1/2": [50, 89, 90, 102, 108, 124, 135, 136, 141, 153, 159, 170, 174, 198, 204, 209, 217, 229, 249, 257, 260, 268, 275, 291, 319, 334, 336, 340, 372, 382, 434, 444, 446, 451, 458, 459, 494, 496, 502, 508, 575, 585, 593, 597, 607, 607, 609, 624, 634, 636, 696, 707, 711, 712]}, "(0, 0, ζ)": {"ζ = 0": [0, 0, 0, 99, 100, 100, 116, 138, 146, 146, 178, 178, 188, 188, 208, 221, 224, 224, 265, 265, 284, 284, 301, 323, 327, 327, 337, 337, 344, 380, 408, 408, 424, 424, 497, 497, 505, 510, 510, 517, 554, 563, 568, 568, 585, 585, 638, 638, 645, 645, 709, 712, 721, 722], "ζ = 1/4*": [32, 32, 45, 88, 88, 98, 115, 128, 154, 154, 175, 175, 193, 193, 212, 219, 219, 222, 268, 268, 281, 281, 301, 313, 329, 329, 336, 336, 355, 377, 410, 410, 421, 421, 499, 499, 507, 508, 508, 515, 556, 562, 571, 571, 583, 583, 639, 639, 644, 644, 709, 711, 722, 722], "ζ = 1/2": [62, 62, 62, 62, 83, 83, 116, 116, 166, 166, 166, 166, 206, 206, 206, 206, 219, 219, 274, 274, 274, 274, 303, 303, 333, 333, 333, 333, 368, 368, 415, 415, 415, 415, 503, 503, 503, 503, 511, 511, 559, 559, 577, 577, 577, 577, 642, 642, 642, 642, 710, 710, 722, 722]}}, "density_of_states": {"bin_width_cm-1": 40, "percent_of_modes": [0, 3, 8, 8, 7, 7, 7, 4, 7, 4, 4, 6, 7, 1, 9, 7, 2, 7, 0]}, "mean_frequency_cm-1": 369, "mean_frequency_by_element_cm-1": {"Y": 171, "In": 179, "Te": 261, "O": 452}, "debye_temperature_of_the_mean_frequency_K": 709, "widest_gap_cm-1": 34, "branch_groups": [{"branches": 18, "range_cm-1": [0, 233], "kinetic_energy_percent": {"Y": 30, "O": 28, "In": 25, "Te": 17}}, {"branches": 12, "range_cm-1": [241, 390], "kinetic_energy_percent": {"O": 72, "Te": 14}}, {"branches": 20, "range_cm-1": [408, 645], "kinetic_energy_percent": {"O": 93}}, {"branches": 4, "range_cm-1": [679, 726], "kinetic_energy_percent": {"O": 94}}], "zero_point_energy_meV_per_atom": 68.7, "vibrational_free_energy_meV_per_atom": {"50 K": 69, "100 K": 67, "200 K": 58, "298 K": 43, "600 K": -41, "1000 K": -208}, "vibrational_entropy_J_per_K_mol_atoms": {"50 K": 1.2, "100 K": 4.6, "200 K": 12.1, "298 K": 18.8, "600 K": 33.6, "1000 K": 45.7}, "isochoric_heat_capacity_J_per_K_mol_atoms": {"50 K": 2.8, "100 K": 7.4, "200 K": 14.6, "298 K": 18.7, "600 K": 23.0, "1000 K": 24.2}, "isochoric_specific_heat_at_298_K_J_per_g_K": 0.395, "mean_on_site_force_constant_N_per_m": {"Y": 181, "In": 298, "Te": 747, "O": 221}, "rms_displacement_along_one_axis_at_298_K_Å": {"Y": 0.068, "In": 0.071, "Te": 0.056, "O": 0.08}, "rms_displacement_along_one_axis_at_0_K_Å": {"Y": 0.036, "In": 0.034, "Te": 0.028, "O": 0.055}, "rms_displacement_by_axis_at_298_K_Å": {"Y": {"c": 0.063, "perpendicular to c": 0.071}, "In": {"c": 0.091, "perpendicular to c": 0.059}, "Te": {"c": 0.063, "perpendicular to c": 0.053}, "O": {"c": 0.084, "perpendicular to c": 0.078}}}, "ground_state": {"method": "r²SCAN", "program": "dft", "energy_above_hull_meV_per_atom": 34, "magnetic_order": "none"}, "notes_on_the_results": {"notes": ["The zone's boundary is listed only where a wave doubles the cell. The softest mode there has 52% of its kinetic energy on In, 29% on Y and 10% on O. In moves furthest."]}, "run_times": {"this_property": ["r²SCAN single point (18 atoms, 96 k-points): 16 s on 4 vCPUs (AMD EPYC).", "r²SCAN single point, 47 runs: from 9 s (18 atoms, 96 k-points) to 26 s (36 atoms, 48 k-points) on 16 vCPUs (AMD EPYC), summing to 16 min.", "r²SCAN DFPT permittivity and Born charges with their ground state (18 atoms, 48 k-points, further k-points of its own for the field's response): 14 s on 16 vCPUs (AMD EPYC).", "phonopy, phonon spectrum and thermal properties from given force constants (18 atoms): 5 s on 4 vCPUs (AMD EPYC).", "phonopy, phonon density of states from given force constants (18 atoms): 3 s on 4 vCPUs (AMD EPYC).", "phonopy, phonon dispersion from given force constants (18 atoms): 2 s on 4 vCPUs (AMD EPYC).", "Together these used 4.2 vCPU-hours."]}}